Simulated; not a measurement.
{"reaction": "[In(H₂O)₆]³⁺ + Cl⁻ ⇌ [InCl(H₂O)₅]²⁺ + H₂O", "what": "Binding of Cl⁻, to give In(III) with 1 × chloride, at a net charge of +2", "ligand": {"name": "chloride", "as_a_neutral_molecule": "HCl", "SMILES_without_its_movable_protons,_and_with_its_donors_numbered": "[Cl-:1]"}, "about": "An equilibrium in water at 25 °C and infinite dilution, of the sort that decides what wet etches, cleans and polishes dissolve and keep in solution. A complex here has one central atom, and is given in its lowest form found, with whatever number of bound waters that has. Ions and ligands are crossed to fill series, so many of these species would really precipitate, polymerise or react further, or form too slowly to be seen, and none of that is considered.", "series": ["Binding of Cl⁻, to give M(III) with 1 × chloride, at a net charge of +2", "Binding of L, with a charge of −1, to give In(III) with 1 × L, at a net charge of +2", "Binding of Cl⁻, to give In(III) with n × chloride, at a net charge of +3 − n"], "method": {"solvent": "There are two models of the water, both inside a continuum. The fuller one gives each solute 12 explicit outer waters, beyond any that are bound to its centre. The other has no outer waters. The continuum has no hydrogen bonds, and hydrates small or highly charged ions too weakly, so without outer waters a reaction that neutralises charge is often too favourable by many powers of ten.", "structures": "The learned potential OrbMol-v2, with a cheap continuum and corrections from DFT, searched the number of bound waters, the donors, the protons' places, the shape and the conformation. The lowest forms were then relaxed in B3LYP-D4 by PySCF, in C-PCM water with SMD's radii, with def2-SVP on H to F, def2-TZVP on heavier atoms (less the main groups' f functions), and diffuse functions on N, chalcogens and halogens. They were ranked by their free energy in ωB97M-V, the main method, less 8 kJ/mol for each bound water, which is our estimate of its gain from outer waters. The lowest was given outer waters, as were any close second and any likely form with one or two more bound waters, which may last only among outer ones. The lowest of those was then taken, by that method and the potential's vibrations, or by DFT's own where those were in doubt. It's used in every method. The model with no outer waters uses the form from which that cluster was begun, which needn't be its own lowest. Except under its clusters, a species is described below as it is with no outer waters.", "outer_waters": "The learned potential searched about 250 arrangements of the outer waters on that form, and B3LYP-D4 relaxed the whole of the likeliest cluster in which the solute keeps its protons and ligands. Its vibrations are from one-sided differences of DFT's forces, less the potential's estimate of their anharmonic error. A solute X has the chemical potential of X(H₂O)₁₂, less that of (H₂O)₁₂ at a twelfth of the liquid's concentration. One minimum so stands for the liquid's many arrangements. Bound waters may come off as it relaxes, which leaves more than 12 outer ones, and those further ones are subtracted at water's own chemical potential. The solute's conformation isn't searched again among the waters, so it may keep an inner hydrogen bond that they would really open. A free ligand, or an ion with only water's ligands, usually has the mean of two or three independent searches. Any CCSD(T) value with outer waters is ωB97M-V's, plus what CCSD(T) changes in the reaction without them, in which each proton is for this counted as H₃O⁺ less H₂O. There is none if a species has another form among the waters.", "free_energies": "All methods share the terms for nuclear motion: a rigid rotor with B3LYP-D4's unscaled harmonic vibrations, from differences of its forces, with Grimme's free-rotor entropy for modes under about 100 cm⁻¹. Small imaginary wavenumbers, which waters' nearly free turns often give, count as real. The terms include the spin's multiplicity and the symmetry number, which for a complex and its clusters is that of its donors on the nearest ideal polyhedron, halved if it's chiral and its ligand isn't. A linear complex has the whole molecule's, if that is larger. Other forms, conformers and orbital degeneracy aren't counted. Solutes are at 1 mol/L, and water is the pure liquid.", "energies": "Final energies are single points by PySCF, in the def2-TZVPD basis with density fitting, in SMD's continuum of water at 25 °C, with SMD18's radii for Br and I and at least 2 Å for each metal. Elements past Kr have def2's scalar-relativistic core potentials, and there is no other relativity, no spin–orbit coupling and no counterpoise correction. The second continuum is C-PCM, with 1.2 times the van der Waals radii (1.32 Å for H, and at least 2.4 Å for metals) and no surface tensions. The values in a vacuum are on the same structures. There most ions with two or more negative charges don't bind their last electrons, which only the basis holds in. CCSD(T) is a composite estimate of its basis limit in a vacuum, with ωB97M-V's solvation energy added: Hartree–Fock in quadruple zeta, MP2's correlation extrapolated from triple and quadruple zeta (both by PySCF), and Psi4's DLPNO-CCSD(T) less its local MP2 in triple zeta, with its normal cut-offs, but for a tight one on pairs and looser ones on triples. The bases are jun-cc-pV(n+d)Z for H, B to F and Al to Cl, cc-pwCVnZ for the d block, and aug-cc-pwCVnZ less its highest diffuse shell for the heavier p block, with core potentials from Cu on. The d block's outer cores and the heavier p block's d shells are correlated, and other cores are frozen. On 14 small reactions of ours, the local approximation was 0.014 eV (0.6% of their mean size) from canonical CCSD(T) on average, and at most 0.04 eV (3%), and bound every complex a little too weakly.", "water": "With outer waters, a water molecule's chemical potential is the step from (H₂O)₁₂ to (H₂O)₁₃, by the means of about 16 searches of each. Without them, it's that of one molecule in the continuum, at 55.34 mol/L.", "properties": "Charges, spins and Wiberg's bond orders are of ωB97M-V's orbitals in SMD, in intrinsic atomic orbitals that are built on the free atoms' Hartree–Fock orbitals. The frontier levels are that calculation's too, where the lowest empty one is often a diffuse state, and the dipole is about the centre of mass.", "tests": "Of 464 species that were searched again with twice the starts, 13 came out over 14 kJ/mol lower with outer waters, which is 2.5 powers of ten in a constant, and 13 as much higher. The largest fall was 25 kJ/mol. Of 925 searches of outer waters on ions that had several, 1 ended over 25 kJ/mol above their middle one, or the lower of two. Such a stray is left out, but wouldn't be noticed in a complex with a ligand, which nearly always has only one. In 189 reactions with no outer waters, ωB97M-V/def2-QZVPPD was 2.9 kJ/mol from the main method on average (4.2% of their free energies' mean size). In 189 reactions with no outer waters, ωB97M-V by Psi4 was 0.9 kJ/mol from the main method on average (1.3% of their free energies' mean size).", "runs": "The runs below include those on rival forms, whose warnings needn't apply to the forms that are used."}, "results": [{"model": "with 12 outer waters", "equation": "[In(H₂O)₆]³⁺ + Cl⁻ ⇌ [InCl(H₂O)₅]²⁺ + H₂O", "known_error": "Against 553 binding constants that were measured, or follow from measured constants, ωB97M-V's values with 12 outer waters were 2.5 powers of ten off on average (50% of their mean size), with a mean error of +1.8. The other methods' average misses were: PBE0-D3(BJ) 3.3, r²SCAN-D4 2.9, CCSD(T) 2.5 (on 131). Between like-charged cases that differ only in the ion or the ligand, the 2741 changes were off by 67% of their measured mean size, and 92% of the 1754 of a power of ten or more had the right sign. Within one oxidation state, the 2708 changes were off by 67% of their measured mean size, and 92% of the 1736 of a power of ten or more had the right sign. The check of ωB97M-V, whose marks were 2 powers of ten, 50% and 85%, was missed. For the 270 with a ligand that we class, like this one, as binding by one donor, the mean error was +0.3, with a standard deviation of 1.9. For the 51 with this case's charges, the mean error was +0.3, with a standard deviation of 2.1. For the 17 with this ion, the mean error was +0.4, with a standard deviation of 2.4. For the 39 with this ligand, the mean error was −1.0, with a standard deviation of 2.0.", "scatter": "Independent searches of one solute's outer waters scatter by about 6 kJ/mol, which here is a standard deviation of about 1.4 in the value.", "log₁₀ K of binding": {"ωB97M-V": 1.5, "PBE0-D3(BJ)": 1.1, "r²SCAN-D4": 1.1, "CCSD(T)": 3.2}, "agreement": "The 4 methods agree in sign, and span 2.1, or 140% of ωB97M-V's value. They share the structures and the model of the water, whose errors aren't in that spread."}, {"model": "with no outer waters", "equation": "[In(H₂O)₆]³⁺ + Cl⁻ ⇌ [InCl(H₂O)₅]²⁺ + H₂O", "known_error": "Against 553 binding constants that were measured, or follow from measured constants, ωB97M-V's values with no outer waters were 9.3 powers of ten off on average (185% of their mean size), with a mean error of +9.3. The other methods' average misses were: PBE0-D3(BJ) 10.0, r²SCAN-D4 10.1, LC-ωPBE-D3(BJ) 10.4, CCSD(T) 9.1 (on 188). Between like-charged cases that differ only in the ion or the ligand, the 2741 changes were off by 121% of their measured mean size, and 93% of the 1754 of a power of ten or more had the right sign. Within one oxidation state, the 2708 changes were off by 120% of their measured mean size, and 93% of the 1736 of a power of ten or more had the right sign. The check of ωB97M-V, whose marks were 2 powers of ten, 50% and 85%, was missed. For the 270 with a ligand that we class, like this one, as binding by one donor, the mean error was +6.9, with a standard deviation of 5.1. For the 51 with this case's charges, the mean error was +10.5, with a standard deviation of 5.4. For the 17 with this ion, the mean error was +11.2, with a standard deviation of 5.1. For the 39 with this ligand, the mean error was +8.3, with a standard deviation of 4.2.", "log₁₀ K of binding": {"ωB97M-V": 14.0, "PBE0-D3(BJ)": 14.8, "r²SCAN-D4": 14.7, "LC-ωPBE-D3(BJ)": 14.4, "CCSD(T)": 15.8}, "agreement": "The 5 methods agree in sign, and span 1.8, or 13% of ωB97M-V's value. They share the structures and the model of the water, whose errors aren't in that spread.", "in_another_continuum": {"ωB97M-V in C-PCM": 16.6}}], "free_energy's_parts_kJ_per_mol": {"ωB97M-V energy in a vacuum": -1269.2, "ωB97M-V SMD solvation": 1197.1, "B3LYP-D4 nuclear motion, with spin and symmetry": -7.7, "total with no outer waters": -79.8, "ωB97M-V change to the model with outer waters": 71.5, "total with 12 outer waters": -8.3}, "species": [{"species": "[In(H₂O)₆]³⁺", "spin": "singlet", "coordination_number": 6, "shape": "octahedral", "bonds_to_the_centre": [{"donor": "H₂O", "B3LYP-D4_lengths_Å": [2.191, 2.192, 2.193, 2.193, 2.197, 2.199], "ωB97M-V_bond_orders": [0.33, 0.33, 0.33, 0.33, 0.33, 0.33]}], "ωB97M-V_charges_e": {"In": 1.79, "H₂O, on average": 0.2}, "most_positive_proton": {"on": "O", "ωB97M-V_charge_e": 0.451, "B3LYP-D4_bond_length_Å": 0.974}, "ωB97M-V_levels_eV": {"highest filled": -13.05, "lowest empty": -0.287}, "ωB97M-V_dipole_D": 6.04, "ωB97M-V_SMD_solvation_energy_kJ_per_mol": -1974.4, "CCSD_T1_diagnostic": 0.0109, "B3LYP-D4_zero_point_energy_kJ_per_mol": 389.9, "symmetry_number": 24, "searched": {"relaxations by the learned potential": 264, "constitutions ranked by DFT": 9, "forms that DFT began to relax": 6}, "other_forms": [{"form": "[In(H₂O)₇]³⁺", "spin": "singlet", "shape": "capped trigonal prismatic", "donors": {"H₂O": 7}, "free_energy_above_it_with_no_outer_waters_kJ_per_mol": {"ωB97M-V": 15.3, "PBE0-D3(BJ)": 21.7, "r²SCAN-D4": 11.4, "LC-ωPBE-D3(BJ)": 23.9}}, {"form": "[In(H₂O)₈]³⁺", "spin": "singlet", "shape": "square antiprismatic", "donors": {"H₂O": 8}, "free_energy_above_it_with_no_outer_waters_kJ_per_mol": {"ωB97M-V": 23.5, "PBE0-D3(BJ)": 35.5, "r²SCAN-D4": 18.6, "LC-ωPBE-D3(BJ)": 40.1}}], "forms_compared_with_outer_waters": {"about": "Each is from its own search, and as DFT left it. Their free energies are by ωB97M-V and the learned potential's vibrations, and are unsure by about 10 kJ/mol. ", "forms": [{"form": "[In(H₂O)₆]³⁺", "spin": "singlet", "shape": "octahedral", "donors": {"H₂O": 6}, "free_energy_kJ_per_mol": 0}, {"form": "[In(H₂O)₈]³⁺", "spin": "singlet", "shape": "dodecahedral", "donors": {"H₂O": 8}}]}, "its_clusters_with_outer_waters": [{"hydrogen_bonds_given_to_the_outer_waters": 12, "hydrogen_bonds_taken_from_them": 3, "ωB97M-V_charge_on_them_e": 0.91, "B3LYP-D4_bonds_to_the_centre_Å": {"H₂O": [2.196, 2.199, 2.2, 2.203, 2.204, 2.215]}, "ωB97M-V_chemical_potential_less_that_with_no_outer_waters_kJ_per_mol": -68.6}, {"hydrogen_bonds_given_to_the_outer_waters": 12, "hydrogen_bonds_taken_from_them": 2, "ωB97M-V_charge_on_them_e": 0.98, "B3LYP-D4_bonds_to_the_centre_Å": {"H₂O": [2.168, 2.185, 2.198, 2.198, 2.219, 2.233]}, "ωB97M-V_chemical_potential_less_that_with_no_outer_waters_kJ_per_mol": -74.7}]}, {"species": "Cl⁻", "spin": "singlet", "ωB97M-V_most_negative_donor's_charge_e": -1.0, "ωB97M-V_levels_eV": {"highest filled": -8.9, "lowest empty": 2.17}, "ωB97M-V_dipole_D": 0.0, "ωB97M-V_SMD_solvation_energy_kJ_per_mol": -269.7, "CCSD_T1_diagnostic": 0.0066, "B3LYP-D4_zero_point_energy_kJ_per_mol": 0.0, "symmetry_number": 1, "its_clusters_with_outer_waters": [{"hydrogen_bonds_given_to_the_outer_waters": 0, "hydrogen_bonds_taken_from_them": 4, "ωB97M-V_charge_on_them_e": -0.25, "ωB97M-V_chemical_potential_less_that_with_no_outer_waters_kJ_per_mol": -32.2}, {"hydrogen_bonds_given_to_the_outer_waters": 0, "hydrogen_bonds_taken_from_them": 4, "ωB97M-V_charge_on_them_e": -0.27, "ωB97M-V_chemical_potential_less_that_with_no_outer_waters_kJ_per_mol": -30.5}, {"hydrogen_bonds_given_to_the_outer_waters": 0, "hydrogen_bonds_taken_from_them": 4, "ωB97M-V_charge_on_them_e": -0.26, "ωB97M-V_chemical_potential_less_that_with_no_outer_waters_kJ_per_mol": -31.9}]}, {"species": "[InCl(H₂O)₅]²⁺", "spin": "singlet", "coordination_number": 6, "shape": "octahedral", "opposite_each_other": ["Cl and H₂O", "H₂O and H₂O", "H₂O and H₂O"], "bonds_to_the_centre": [{"donor": "Cl", "B3LYP-D4_lengths_Å": [2.402], "ωB97M-V_bond_orders": [0.75]}, {"donor": "H₂O", "B3LYP-D4_lengths_Å": [2.226, 2.231, 2.233, 2.235, 2.236], "ωB97M-V_bond_orders": [0.3, 0.29, 0.29, 0.3, 0.3]}], "ωB97M-V_charges_e": {"In": 1.57, "Cl": -0.5, "H₂O, on average": 0.19}, "most_positive_proton": {"on": "O", "ωB97M-V_charge_e": 0.447, "B3LYP-D4_bond_length_Å": 0.973}, "ωB97M-V_levels_eV": {"highest filled": -11.026, "lowest empty": -0.172}, "ωB97M-V_dipole_D": 14.42, "ωB97M-V_SMD_solvation_energy_kJ_per_mol": -1016.2, "CCSD_T1_diagnostic": 0.0114, "B3LYP-D4_zero_point_energy_kJ_per_mol": 327.2, "symmetry_number": 4, "searched": {"relaxations by the learned potential": 264, "constitutions ranked by DFT": 8, "forms that DFT began to relax": 6}, "other_forms": [{"form": "[InCl(H₂O)₆]²⁺", "spin": "singlet", "shape": "pentagonal bipyramidal", "donors": {"Cl": 1, "H₂O": 6}, "free_energy_above_it_with_no_outer_waters_kJ_per_mol": {"ωB97M-V": 16.9, "PBE0-D3(BJ)": 22.6, "r²SCAN-D4": 14.6, "LC-ωPBE-D3(BJ)": 24.8}}], "B3LYP-D4_harmonic_wavenumbers_cm⁻¹": "58i 62 66 71 82 88 103 109 111 121 125 138 158 161 274 302 335 350 353 377 465 479 486 493 498 655 660 664 680 688 1575 1577 1581 1590 1596 3716 3717 3720 3720 3726 3790 3791 3792 3793 3798", "B3LYP-D4_atoms_Å": "In 0.000 0.000 0.000; Cl 1.790 1.575 0.293; O -1.648 -1.470 -0.319; O 0.735 -1.585 1.391; O -1.223 0.744 1.717; O 0.898 -1.067 -1.736; O -1.142 1.266 -1.445; H -1.793 -2.086 0.420; H -2.516 -1.082 -0.524; H 0.979 -1.268 2.279; H 1.507 -2.078 1.060; H -2.107 0.340 1.775; H -1.365 1.706 1.758; H 0.508 -1.942 -1.911; H 1.862 -1.201 -1.717; H -2.037 1.515 -1.151; H -1.252 0.872 -2.329", "forms_compared_with_outer_waters": {"about": "Each is from its own search, and as DFT left it. Their free energies are by ωB97M-V and the learned potential's vibrations, and are unsure by about 10 kJ/mol. ", "forms": [{"form": "[InCl(H₂O)₅]²⁺", "spin": "singlet", "shape": "octahedral", "donors": {"Cl": 1, "H₂O": 5}, "free_energy_kJ_per_mol": 0}, {"form": "[InCl(H₂O)₆]²⁺", "spin": "singlet", "shape": "pentagonal bipyramidal", "donors": {"Cl": 1, "H₂O": 6}, "free_energy_kJ_per_mol": 30}]}, "its_clusters_with_outer_waters": [{"hydrogen_bonds_given_to_the_outer_waters": 10, "hydrogen_bonds_taken_from_them": 2, "ωB97M-V_charge_on_them_e": 0.77, "B3LYP-D4_bonds_to_the_centre_Å": {"Cl": [2.446], "H₂O": [2.183, 2.222, 2.224, 2.233, 2.275]}, "ωB97M-V_chemical_potential_less_that_with_no_outer_waters_kJ_per_mol": -40.7}], "the_first_cluster's_B3LYP-D4_atoms_Å": "In 0.000 0.000 0.000; Cl 1.073 2.114 -0.602; O -1.051 -1.909 0.443; O 1.354 -0.458 1.650; O -1.468 1.071 1.297; O 1.315 -1.151 -1.372; O -1.509 0.250 -1.684; H -1.178 -2.041 1.436; H -1.948 -1.928 0.017; H 0.967 -0.281 2.550; H 1.659 -1.420 1.678; H -2.078 0.580 1.913; H -2.043 1.637 0.730; H 1.219 -2.128 -1.231; H 1.051 -0.967 -2.315; H -1.999 1.095 -1.517; H -2.202 -0.459 -1.604; O -1.354 -2.170 3.036; H -0.718 -1.504 3.405; H -2.216 -1.722 3.156; O 0.802 -3.673 -0.567; H -0.044 -3.301 -0.232; H 0.583 -4.464 -1.081; O 0.596 -3.952 3.876; H 0.447 -4.897 4.031; H -0.277 -3.568 3.645; O 2.148 -2.977 1.769; H 1.779 -3.382 0.955; H 1.643 -3.391 2.506; O 1.693 -2.092 5.619; H 1.327 -2.854 5.111; H 1.408 -2.237 6.534; O -1.736 1.225 5.189; H -1.671 2.191 5.123; H -1.973 1.051 6.114; O 0.315 -0.362 -3.733; H -0.476 -0.070 -3.233; H -0.004 -1.048 -4.339; O 0.324 -0.289 4.093; H 0.815 -0.816 4.769; H -0.312 0.298 4.559; O -3.106 -0.029 3.148; H -2.754 0.443 3.940; H -4.044 0.207 3.089; O -2.802 2.441 -0.691; H -2.510 3.343 -0.899; H -3.770 2.458 -0.762; O -3.310 -1.608 -0.966; H -3.785 -2.264 -1.497; H -3.992 -1.047 -0.511; O -4.934 0.152 0.291; H -5.528 -0.203 0.971; H -4.313 0.717 0.779"}], "run_times": ["a search by a learned potential (OrbMol-v2, with a cheap continuum), with single points by B3LYP-D4 in C-PCM water in PySCF, 3 runs (3 to 25 atoms): 18 to 231 s each on 8 vCPUs (AMD EPYC).", "relaxation of the likeliest forms by B3LYP-D4 in C-PCM water, in PySCF, 3 runs (19 to 25 atoms): 99 to 977 s each on 8 vCPUs (AMD EPYC, Intel Xeon).", "a search by a learned potential (OrbMol-v2, with a cheap continuum), with single points and forces by B3LYP-D4 in C-PCM water in PySCF, 2 runs (20 to 25 atoms): 173 to 411 s each on 8 vCPUs (AMD EPYC).", "relaxation of the likeliest forms by B3LYP-D4 in C-PCM water, in PySCF (3 atoms): 17 s on 4 vCPUs (AMD EPYC).", "vibrations by B3LYP-D4 in C-PCM water, in PySCF (3 atoms): 5 s on 4 vCPUs (AMD EPYC).", "def2-TZVPD single points in PySCF, in four functionals in SMD water, and in ωB97M-V also in C-PCM and a vacuum, 10 runs (1 to 25 atoms): 9 to 590 s each on 4 vCPUs (AMD EPYC, Intel Xeon).", "vibrations by B3LYP-D4 in C-PCM water, in PySCF, 5 runs (17 to 25 atoms): 223 to 566 s each on 16 vCPUs (AMD EPYC, Intel Xeon).", "a search of outer waters by a learned potential (OrbMol-v2, with a cheap continuum), 9 runs (37 to 61 atoms): 419 to 1,057 s each on 32 vCPUs (AMD EPYC, Intel Xeon).", "relaxation with outer waters by B3LYP-D4 in C-PCM water, in PySCF, 9 runs (37 to 61 atoms): 310 to 1,228 s each on 16 vCPUs (AMD EPYC, Intel Xeon).", "def2-TZVPD single points in PySCF, in three functionals in SMD water, 3 runs (53 to 55 atoms): 1,038 to 1,727 s each on 16 vCPUs (AMD EPYC, Intel Xeon).", "def2-TZVPD single points in PySCF, in three functionals in SMD water, 3 runs (56 to 61 atoms): 724 to 1,000 s each on 32 vCPUs (AMD EPYC, Intel Xeon).", "vibrations with outer waters by B3LYP-D4 in C-PCM water, in PySCF, 9 runs (37 to 55 atoms): 642 to 2,555 s each on 32 vCPUs (AMD EPYC, Intel Xeon).", "single point by B3LYP-D4 in C-PCM water, in PySCF (1 atoms): 11 s on 4 vCPUs (AMD EPYC).", "def2-TZVPD single points in PySCF, in three functionals in SMD water, 3 runs (37 atoms): 535 to 639 s each on 8 vCPUs (AMD EPYC, Intel Xeon)."]}